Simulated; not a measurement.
{"formula": "Rh3As2", "space_group": "P-4m2", "property": "optical response and colour of a metal", "method": {"name": "r²SCAN", "program": "dft", "known_error": "In our tests on 21 metals, its reflectance near 633 nm missed the measured one by 4 percentage points in the median, but by 19 to 28 in copper, TiN and AuAl₂, and in an earlier test by 38 in VN."}, "notes": ["The spectrum is that of independent particles, without local fields or spin–orbit coupling. The free electrons' damping isn't calculated, but taken as 0.1 eV. The transitions between bands are smeared by 0.1 eV, and their lifetimes, which would smooth peaks and dips, are left out.", "A reflectance is a flat surface's at normal incidence, and the colour is that of its mirror reflection in daylight. They and ε are means over polarisations. The film is free-standing and has that mean ε, and the sunlight is AM1.5G. The sphere is far smaller than the wavelength, and a value for a range is a mean over photon energy.", "The lowest plasmon is taken as the first energy at which ε₁ rises through zero with an ε₂ under 2, or under 5 if that zero is sharp. The strongest peak of energy loss can lie far higher. Over 8 eV ε₁ often grazes zero, so the plasmon can be many eV wide, and another zero could have counted. Its energy hasn't been tested against measurement."], "values": {"unscreened_plasma_energy_of_free_electrons_eV": 3.68, "least_unscreened_plasma_energy_over_polarisations_eV": 3.55, "polarisation_of_plasmon_and_onset": "none, as they are those of the mean ε", "lowest_plasmon_eV": 20.35, "interband_onset_eV": null, "reflectance_percent": {"450 nm": 54, "550 nm": 54, "633 nm": 53, "650 nm": 52}, "permittivity_at_633_nm": {"ε1": 12, "ε2": 25}, "interband_ε2": {"0.5 eV": 52, "0.75 eV": 36, "1 eV": 19, "1.25 eV": 18, "1.5 eV": 20, "2 eV": 25, "3 eV": 16, "5 eV": 8.2}, "colour_CIELAB": {"L*": 79, "a*": -1, "b*": 1, "C*": 1}, "sunlight_absorbed_by_an_opaque_piece_percent": 46, "daylight_through_a_10_nm_film_percent": 17, "width_of_hyperbolic_range_eV": 0.0, "absorption_of_a_small_sphere_in_water_um2_per_um3": {"400 to 700 nm": 12, "700 to 1350 nm": 5.1}, "mean_interband_ε2_from_800_to_2500_nm": 26}, "structure": {"cell": {"a": 3.469, "c": 6.42}, "sites": [["Rh", "1a", 0, 0, 0], ["Rh", "2g", 0, 0.5, 0.3668], ["As", "2g", 0, 0.5, 0.744]], "relaxed_in": "r²SCAN", "starting_structure": "a calculated one from the Alexandria database"}, "ground_state": {"method": "r²SCAN", "program": "dft", "energy_above_hull_meV_per_atom": 53, "magnetic_order": "none"}, "notes_on_the_results": {"notes": ["The free electrons' plasma energy is 3.68 eV (3.6 across c and 3.9 along c). The mean ε₁ first rises through zero at 0.98 eV, but with an ε₂ of 21 that is too damped to count as a plasmon. The lowest zero that is sharp, or has little loss, is the plasmon at 20.35 eV.", "Up to 8 eV, the mean ε₂ of the transitions between bands has local peaks of 53 at 0.5 eV and 25 at 2.1 eV. It is already over 1 at 0.3 eV, the lowest energy that is looked at, so no onset is given. A clear window, in which it stays under 1 just above the plasmon, is looked for only where the plasmon lies under 5 eV.", "At 633 nm, depending on the polarisation, it reflects 52% across c and 55% along c, a contrast of 3 points.", "The absorption of a small sphere of it in water has no strong, clear peak between 0.5 and 5 eV, but rises to 59 μm² per μm³ by 5 eV. The sphere's plasmon needs ε₁ near −3.5 and a small ε₂.", "From 2.79 eV to 3.58 eV, ε₁ is negative for one polarisation and positive for another, and that is the widest of several such stretches. But to count as hyperbolic it has to be larger in size than ε₂ in both, and no such range is 0.05 eV wide. Within that stretch it comes nearest at 3.12 eV, where ε is −2.6 + 16i across c and 3.0 + 13i along c."]}, "run_times": {"this_property": ["r²SCAN single point with independent-particle optics (5 atoms, 810 k-points, 405-point k-mesh for the optics, 82 bands, k·p interpolation between the k-points): 47 s on 4 vCPUs (AMD EPYC)."]}}